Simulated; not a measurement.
{"formula": "Ba2B2O5", "space_group": "P2_1/c", "property": "orbital make-up of the electronic states", "method": {"name": "r²SCAN, with Löwdin's projections of the states", "program": "our DFT code", "known_error": "In our tests on 61 crystals, our DFT code and VASP agreed within 0.05 eV on a centre and 1 point on a share nine times in ten, but another choice of orbitals often changes a share by 10 to 60% of itself, and typically moves a centre by 0.1 eV, or by 0.3 for an early metal's d and 0.7 for a metal's p."}, "notes": ["Our DFT code projects the states on free atoms' orbitals, made orthogonal by Löwdin's method, and our own script averages over energy, so counts and shares are approximate.", "A shell's centre is the mean energy of the middle 80% of its filled states, over all its element's atoms, and its marks are the means around their 10% and 90% points. Its count includes its share of the bonds, so a formally empty shell has one too.", "What a shell has below the lowest energy that is counted, as in the 2s bands of N, O and F, is left out, so its count can be short.", "Energies are from the valence-band top, and states are counted down to −12 eV, or −17 for Ba 5p. A shell may have gaps between its marks, so its centre is a mean and needn't be a level. Weight in a distant band can pull a mark far out, and the centre too.", "The shares of the highest filled and the lowest empty state are means over any states that are degenerate with them. Those within 0.3 eV can differ, since a flatter band nearby can outweigh that state.", "The empty d shell of Ba is projected on for the shares, and not for the counts.", "The d shell of Ba is wide enough to take in part of the neighbours' states, so its weight in the filled states can be too high.", "These states are calculated without spin–orbit coupling, which would split Ba 5p.", "The remaining notes are on the crystal's structure and ground state.", "The gap in r²SCAN is typically 20 to 30% too narrow, by our tests."], "caution": "Some of these results are doubtful; see the notes after them.", "values": {"filled_shells": {"Ba 5p": {"electrons_per_atom": 5.9, "centre_eV": -10.44, "lower_mark_eV": -10.7, "upper_mark_eV": -9.1}, "B 2p": {"electrons_per_atom": 1.1, "centre_eV": -4.09, "lower_mark_eV": -7.6, "upper_mark_eV": -2.4}, "O 2p": {"electrons_per_atom": 5.1, "centre_eV": -2.3, "lower_mark_eV": -5.7, "upper_mark_eV": -0.4}}, "shares_within_0.3_eV_of_the_valence_band_top_percent": {"O 2p": 93, "Ba 5d": 3, "the rest": 3}, "shares_within_0.3_eV_of_the_conduction_band_bottom_percent": {"Ba 5d": 18, "O 2p": 2, "B 2p": 1, "the rest": 79}, "shares_of_the_highest_filled_state_percent": {"O 2p": 94, "Ba 5d": 2, "the rest": 4}, "shares_of_the_lowest_empty_state_percent": {"Ba 5d": 12, "O 2p": 1, "B 2p": 1, "the rest": 86}}, "structure": {"cell": {"a": 8.467, "b": 5.517, "c": 12.229, "beta": 92.04}, "sites": [["Ba", "4e", 0.1164, 0.0337, 0.3661], ["Ba", "4e", 0.3793, 0.5761, 0.1531], ["B", "4e", 0.1604, 0.0334, 0.079], ["B", "4e", 0.3354, 0.5598, 0.4048], ["O", "4e", 0.1056, 0.6103, 0.6598], ["O", "4e", 0.1483, 0.2222, 0.5731], ["O", "4e", 0.2433, 0.6033, 0.4982], ["O", "4e", 0.3555, 0.1615, 0.8603], ["O", "4e", 0.3904, 0.7329, 0.8586]], "relaxed_in": "r²SCAN", "starting_structure": "a calculated one from the Materials Project"}, "ground_state": {"method": "r²SCAN", "program": "our DFT code", "energy_above_hull_meV_per_atom": 4, "magnetic_order": "none"}, "notes_on_the_results": {"notes": ["The highest energy at which Ba 5p holds most of the states is −10.12 eV, and the next band begins 2.30 eV above that.", "The rest of the states lies in shells that aren't named, such as most elements' outer s, or in no orbital, as between the atoms. At the conduction-band bottom it is so large that the named shells are a poor description. Most metals' empty p shells aren't projected on, so their neighbours' counts and shares take in part of that weight."]}, "run_times": {"this_property": ["Our DFT code, r²SCAN single point with density of states, 2 runs (36 atoms, 45 k-points, 350-point k-mesh for the density of states): 93 s to 1.7 min each on 16 vCPUs (AMD EPYC).", "Of these, the runs added for the analysis of the shells (methods run: r²SCAN) used 27 vCPU-minutes.", "Of these, the runs added for the analysis of the band edges (methods run: r²SCAN) used 25 vCPU-minutes.", "A calculation may also rest on runs that weren't added for it."]}}